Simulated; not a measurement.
{"formula": "Ba3Si4", "space_group": "P4_2/mnm", "property": "pair of antisites", "of": {"defect": "Ba and Si on each other's sites", "charge": 0}, "method": {"name": "r²SCAN supercell, relaxed in a fixed cell", "program": "dft", "known_error": "It wasn't checked against measurement; in our tests larger cells changed it by up to 0.52 eV, and may change it by more where the two atoms aren't neighbours or leave their sites."}, "notes": ["Only the neutral defect was calculated, though in a crystal with a gap a charged one may cost less.", "An element's sites are numbered in the order in which the structure lists them."], "caution": "The crystal's structure or ground state is in some doubt; see the notes after the results.", "values": {"energy_to_exchange_two_nearby_atoms_eV": null}, "structure": {"cell": {"a": 8.585, "c": 11.909}, "sites": [["Ba", "4d", 0, 0.5, 0.25], ["Ba", "4e", 0, 0, 0.1689], ["Ba", "4f", 0.3368, 0.3368, 0], ["Si", "8i", 0.1027, 0.7003, 0], ["Si", "8j", 0.2006, 0.2006, 0.3546]], "relaxed_in": "r²SCAN", "starting_structure": "a calculated one from the Materials Project"}, "ground_state": {"method": "r²SCAN", "program": "dft", "energy_above_hull_meV_per_atom": 0, "magnetic_order": "none"}, "notes_on_the_results": {"notes": ["Its energy isn't settled. A pair that lies 1.29 eV above the cheapest fails a check. Of the 57 atoms over 5.0 Å away, it moves 1 by more than the 0.5 Å that is allowed. The largest such move is Si's 0.57 Å, so the supercell may be too small for it, or the crystal unstable. With both atoms back on their own sites, the supercell doesn't return to the crystal's state, but stays 0.26 eV above it. In a supercell of 84 atoms that repeats every 12.1 Å, the calculation gave 3.05 eV for the exchange of Ba2–Si2 (3.29 Å). That is after 0.18 eV was taken off, by an estimate, for electrons or holes that crowd the bands. The cell's net moment changed by 0.40 μB. A lone swap's energy in this crystal may be very different, so nothing here counts as a value. Ba1–Si2 (3.34 Å), Ba3–Si2 (3.59 Å), Ba3–Si1 (3.79 Å), Ba2–Si1 (3.38 Å), Ba2–Si2 (3.65 Å), Ba1–Si1 (3.55 Å) and Ba3–Si2 (4.54 Å) don't count, since on relaxing one of the two atoms goes back to its own site. But the exchange of Ba3–Si2 (4.54 Å) then leaves another defect, with an atom of Si 1.4 Å from the nearest Si site. That takes only about 2.1 eV, on the relaxation's k-points and with no further check, so the crystal may disorder more easily than its swap suggests.", "The remaining notes are on the crystal's structure and ground state.", "In r²SCAN, a gap as narrow as this crystal's is often half the real one, or less."]}, "run_times": {"this_property": ["The learned potential PET-OMat, relaxations of a supercell with an antisite pair, 2 runs (84 atoms): 78 s (8 defect positions) and 2.7 min (6 defect positions) on 16 vCPUs.", "r²SCAN relaxation in a fixed cell, 22 runs (84 atoms, 6 k-points): from 54 s (6 steps) to 5.2 min (spin-polarised, 13 steps) on 16 vCPUs (AMD EPYC), summing to 48 min.", "r²SCAN single point, 37 runs: from 15 s (28 atoms, 54 k-points) to 3.1 min (84 atoms, 18 k-points, spin-polarised) on 16 vCPUs (AMD EPYC), summing to 51 min.", "r²SCAN single point (28 atoms, 18 k-points): 21 s on 4 vCPUs (AMD EPYC).", "Together these used 28 vCPU-hours.", "Its runs, timed or not, include those on the perfect crystal."]}}